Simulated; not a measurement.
{"formula": "KAtF2", "space_group": "R-3m", "property": "refractive index and optical absorption", "method": {"name": "r²SCAN with spin–orbit coupling, by independent particles, with the shift that would give HSE06's gap without the coupling, and without excitons, local fields or phonons", "program": "dft", "known_error": "In our tests it missed 15 measured gaps of compounds of Tl, Pb or Bi by 0.4 eV on average, mostly too low, and eight refractive indices were 4% too high."}, "notes": ["Each transition is smeared by 0.1 eV, which limits how well an onset is placed.", "The remaining notes are on the crystal's structure and ground state.", "Nearly all the compounds of At from which the hull is built are copies of like elements' compounds, so a missing competing phase is likelier than usual.", "Spin–orbit coupling, left out unless a result names it, is strong in At. In our r²SCAN tests it raised four astatides' formation energies by 0.2 eV per At atom, lowered KAtF₄'s by as much, and narrowed the astatides' gaps by up to 0.9 eV.", "The gap of a halide in r²SCAN is typically 25 to 35% too narrow, by our tests.", "With spin–orbit coupling a gap in r²SCAN is usually too narrow, so it needn't be nearer the real one than the gap without."], "caution": "Some of these results are doubtful; see the notes after them.", "structure": {"cell": {"a": 4.414, "c": 19.074}, "sites": [["K", "3a", 0, 0, 0], ["At", "3b", 0, 0, 0.5], ["F", "6c", 0, 0, 0.3847]], "relaxed_in": "r²SCAN", "starting_structure": "a guess, made by putting other elements into another crystal's structure, with its cell estimated from like compounds, by learned potentials and a fit to DFT's volumes"}, "values": {"refractive_index_at_long_wavelengths": 1.66, "electronic_permittivity": 2.75, "refractive_index_at_589_nm": 1.72, "refractive_index_at_589_nm_by_polarisation": {"across c": 1.7, "along c": 1.77}, "birefringence_at_long_wavelengths": 0.106, "birefringence_at_589_nm": 0.073, "abbe_number": null, "onset_of_direct_absorption_at_1_per_μm_eV": 2.41, "onset_above_band_gap_eV": 0.65, "onset_of_direct_absorption_at_10_per_μm_eV": 6.2, "direct_absorption_at_589_nm_per_μm": 0.55, "efficiency_of_an_ideal_solar_cell_0.5_μm_thick_by_direct_absorption_percent": 13.1}, "ground_state": {"method": "r²SCAN", "program": "dft", "energy_above_hull_meV_per_atom": 98, "magnetic_order": "none"}, "notes_on_the_results": {"notes": ["Every transition is moved up by 0.83 eV, which without the coupling would make the least direct gap 2.36 eV, as in HSE06. The coupling narrows r²SCAN's least direct gap by 0.57 eV, to 0.96 eV, which the shift makes 1.79 eV. It narrows r²SCAN's band gap by 0.56 eV, and the same change turns the 2.32 eV in HSE06 into 1.76 eV.", "Direct absorption that is under 1 per μm, but can still matter in a thick piece, begins at the least direct gap of 1.79 eV.", "Some polarisation reaches 1 per μm at 2.19 eV, and at 6.01 eV all of them do, a spread of 3.82 eV. By axis, it is first reached at 2.19 eV across c and 6.01 eV along c.", "Up to 9 eV, the mean ε₂, smoothed by 0.1 eV, has peaks of 0.61 at 4.6 eV and 7.6 at 7.3 eV.", "Light of 589 nm lies above the direct gap, so the index there is the real part of a complex one, which we haven't tested and which can change fast with the wavelength. The mean index rises by 0.0120 from 656 to 486 nm, for an Abbe number of 60.1, which doesn't count, since the crystal absorbs at or near those wavelengths.", "Sunlight (AM1.5G) offers 20.6 mA/cm² above the band gap of 1.76 eV, of which a film 500 nm thick on a mirror, with no reflection at its front, absorbs 9.9. With only the radiative loss of a perfect absorber with that gap, a film's efficiency would be 13.1%.", "Without the coupling, by the same functional and shift, absorption would reach 1 per μm at 4.94 eV, which is 2.62 eV above its band gap of 2.32 eV; the spread between polarisations would be 1.08 eV; the index at 589 nm would be 1.68; a film's efficiency would be 0.5%."]}, "run_times": {"this_property": ["r²SCAN single point (4 atoms, 108 k-points): 4 s on 4 vCPUs (Intel Xeon).", "HSE06 single point with band energies (4 atoms, 196 k-points, bands at 2 k-points): 27 s on 16 vCPUs (Intel Xeon).", "r²SCAN+SOC single point with band energies (4 atoms, 108 k-points, with a search for the band edges over many further k-points): 19 s on 16 vCPUs (Intel Xeon).", "r²SCAN+SOC single point with independent-particle optics (4 atoms, 392 k-points, 25,088-point k-mesh for the optics, 40 empty bands): 26 min on 16 vCPUs (Intel Xeon).", "r²SCAN single point with independent-particle optics (4 atoms, 392 k-points, 25,088-point k-mesh for the optics, 20 empty bands): 2.6 min on 16 vCPUs (Intel Xeon).", "r²SCAN single point with independent-particle optics (4 atoms, 196 k-points, 20 empty bands, k·p interpolation between the k-points): 50 s on 4 vCPUs (Intel Xeon).", "Together these used 7.8 vCPU-hours."]}}